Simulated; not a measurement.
{"formula": "ScSb3Te6", "space_group": "R-3m", "property": "point defect", "of": {"defect": "Sn on Sb's site"}, "method": {"name": "DD-RSH-CAM supercell at one k-point, with the atoms relaxed from where r²SCAN+rVV10 left them after a search in PBEsol, and corrected for its size, with r²SCAN+rVV10's changes of energy in a larger supercell of 120 atoms", "program": "VASP 6.6.1, with our DFT code for the band gap and the permittivities, and pydefect 0.10.1 for the correction", "known_error": "Seventeen donors' levels were 0.19 eV from measured ones on average, but the six deeper than 0.1 eV were 0.4 off and the worst 1.7; those tests had no larger supercell and no relaxation in the hybrid."}, "notes": ["Charges from +1 to −1 were calculated, in a supercell of 60 atoms whose images lie 11.5 Å apart. There, at one mean-value k-point, away from Γ, VASP relaxed 17 defect structures with PBEsol, and then, with r²SCAN+rVV10, the best at each charge that the defect held. A relaxation stops, often at its first step in the second functional, once it is predicted to gain under 4 meV more in the first or 8 meV in the second, and that gain is counted. One that runs out of steps may have up to 50 meV left. The size correction (after Kumagai and Oba) uses a static permittivity of 17 to 76 by axis.", "Only the nearest neighbours are listed, so longer bonds may be left out.", "The remaining notes are on the crystal's structure and ground state.", "Without spin–orbit coupling, a narrow gap in r²SCAN+rVV10 of a compound of Sb, Te, Hg or Tl can be too wide as well as too narrow."], "caution": "Some of these results are doubtful; see the notes after them.", "structure": {"cell": {"a": 8.486, "c": 31.159}, "sites": [["Sc", "6c", 0, 0, 0.3897], ["Sb", "18h", 0.166, 0.834, 0.9348], ["Te", "3a", 0, 0, 0], ["Te", "6c", 0, 0, 0.2133], ["Te", "9e", 0.5, 0, 0], ["Te", "18h", 0.1575, 0.8425, 0.5524]], "relaxed_in": "r²SCAN+rVV10", "starting_structure": "an ordered model of a disordered alloy, made by putting other elements into a structure from the Materials Project or the Crystallography Open Database and relaxing it with the learned potential PET-OMat"}, "values": {"host_band_gap_eV": 0.94, "stable_charges": [0, -1], "further_charges_may_be_stable": true, "transition_levels": [{"charges": "0/-1", "above_valence_band_eV": null, "below_conduction_band_eV": null}]}, "ground_state": {"method": "r²SCAN+rVV10", "program": "our DFT code", "energy_above_hull_meV_per_atom": 8, "magnetic_order": "none"}, "notes_on_the_results": {"notes": ["VASP then relaxed the perfect cell and three of the defect's structures in DD-RSH-CAM, on the same lattice but without dispersion forces. The perfect cell's atoms moved by up to 0.07 Å, which gained 0.11 eV, and the defect's structures were given the same moves beforehand. The valence-band top is the perfect cell's highest level, moved by r²SCAN's step from its k-point to the true top. The gap of 0.94 eV is DD-RSH-CAM's by our DFT code on r²SCAN's structure, plus the 0.04 eV by which relaxing widened it at the cell's k-point. These values leave out spin–orbit coupling, which narrows the ground state's gap by 0.08 eV. DD-RSH-CAM's share of exact exchange falls from 100% at short range to 5% at long range, which is the inverse of the crystal's electronic permittivity, and is half way between at 0.4 Å.", "A carrier is widely spread in the hybrid. In so small a cell its exchange with itself and the size correction then make its level too deep, so that isn't settled. In our tests such acceptors came out 0.15 to 0.35 eV deeper than measured.", "With r²SCAN+rVV10, VASP also relaxed the states that are stable or nearly so in a larger supercell, of 120 atoms whose images lie 16.6 Å apart, and corrected them likewise. That changed their energies by −0.03 eV at 0 and +0.03 eV at −1. DD-RSH-CAM wasn't run in that cell, and its energies at those charges are given the same changes.", "As the Fermi level rises through the gap, the defect's charge goes from 0 to −1. (0/−1) isn't settled, and came out 0.22 eV above the valence-band top and 0.71 eV below the conduction-band bottom. No positive state was found to be stable in the gap.", "Counting from the valence-band top, the study from r²SCAN+rVV10's energies, in HSE06's gap of 1.0 eV, has (0/−1) at 0.16 eV. That puts (0/−1) 0.82 eV below HSE06's conduction-band bottom.", "At a charge of −1, it has 6 Te at 3.05 to 3.23 Å, where Sb had 6 Te at 2.92 to 3.17 Å. At a charge of 0, with one unpaired electron and 47% of the atoms' spin on one Sn and three Te, it has 6 Te at 2.98 to 3.21 Å, where Sb had 6 Te at 2.92 to 3.17 Å.", "The defect's own relaxation in DD-RSH-CAM gained 0.01 eV at 0 and 0.02 eV at −1. At a charge of 0 a carrier has a wide orbital, which in so small a cell gains up to 0.07 eV too much by exchange with itself, so it may be bound that much less.", "The following capture's numbers are only for information, and aren't settled, since its level isn't. At a charge of 0 the defect can capture an electron from the conduction-band bottom, which frees 0.71 eV. The atoms then move, by 2.2 amu^½ Å in mass-weighted distance, and give 0.12 eV to phonons, so the emission peaks at 0.60 eV. Of that relaxation, 0.05 eV is the correction for the cell's size, mostly for the ions' polarisation beyond it. The motion and its forces are only those within the cell. They relax too little within the cell for the phonons' energy to be told from noise, but by a classical estimate the band is 0.18 eV wide at half its height at 300 K. As it came, that energy is 16 meV, for a Huang–Rhys factor of 7.4, which is only for information. The two states' parabolas cross 0.78 eV up, which is the classical barrier to capture without light. Any error in DD-RSH-CAM's gap passes into these energies.", "These further numbers aren't settled. A state at a charge of +1 isn't counted, since a carrier is held only weakly or loosely, and a distortion that wasn't calculated might trap it. If it is counted, then by DD-RSH-CAM's own states, at +1, 0 and −1, (+1/0) lies 0.10 eV above the valence-band top. The energy of so spread a hole depends on the cell. At its one k-point, the perfect crystal's highest filled level lies 0.16 eV below the valence-band top, and the hole gains up to 0.07 eV by exchange with itself."]}, "run_times": {"this_property": ["Our DFT code, r²SCAN DFPT permittivity and Born charges with their ground state (20 atoms, 108 k-points, 256-point k-mesh for the density and further k-points of its own for the field's response): 7.1 min on 16 vCPUs (AMD EPYC).", "Our DFT code, RPA@r²SCAN dielectric matrix at one q-point with its ground state (20 atoms, 1 k-point, 2,702 empty bands, 100 eV screening cutoff): 66 s on 16 vCPUs (AMD EPYC).", "Our DFT code, DD-RSH-CAM single point (20 atoms, 25 k-points): 2.6 min on 16 vCPUs (AMD EPYC).", "Our DFT code, DD-RSH-CAM's screened stand-in single point with band energies (20 atoms, 25 k-points, bands at 4 k-points): 3.3 min on 32 vCPUs (AMD EPYC).", "Our DFT code, r²SCAN single point (20 atoms, 16 k-points): 10 s on 4 vCPUs (AMD EPYC).", "Our DFT code, r²SCAN single point (20 atoms, 108 k-points): 12 s on 16 vCPUs (AMD EPYC).", "Our DFT code, r²SCAN single point with band energies, 2 runs (20 atoms, 49 k-points): 12 s (bands at 19 k-points) and 15 s (bands at 39 k-points) on 16 vCPUs (AMD EPYC).", "Our DFT code, r²SCAN single point with band energies (20 atoms, 36 k-points, bands at 4 k-points): 14 s on 4 vCPUs (AMD EPYC).", "Our DFT code, HSE06 single point with band energies (20 atoms, 25 k-points, bands at 4 k-points): 2.4 min on 32 vCPUs (AMD EPYC).", "Our DFT code, r²SCAN DFPT Γ-point phonons, permittivity and Born charges with their ground state (20 atoms, 49 k-points, 196-point k-mesh for the density and further k-points of its own for the field's response): 9.3 min on 16 vCPUs (AMD EPYC).", "pydefect, finite-size charge corrections, 22 runs: 2 to 3 s each on 4 vCPUs (AMD EPYC), summing to 54 s.", "Its runs, timed or not, include those on the perfect crystal, and the semilocal search for the defect's structures."]}}